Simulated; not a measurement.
{"step": "MoH2(cyclo[C(CHCH3)CHCHCHCH])(EtCp)* → MoH2(EtCp)* + cyclo[C(CHCH3)CHCHCHCH]*", "abbreviations": {"EtCp": "ethylcyclopentadienyl, C7H9"}, "face": "Mo(110)", "about": "Part of a network of reactions for the thermal atomic layer deposition of Mo on itself. The slab was cut from the crystal at rev-vdW-DF2's lattice (a = 3.149 Å), and is 6.7 Å thick, with its lowest 50% of atoms held. In rev-vdW-DF2's tests of this slab with Cl, CO and an adatom, a finer k-mesh than the energies' moved an energy of adsorption by up to 0.03 eV (1.5%), a wider cell (where the site was the same) by 0.02 eV (0.8%), and more held layers by 0.02 eV (0.9%), where the percentages are of those energies' mean size. ", "method": "Plane-wave PAW DFT in our DFT code. rev-vdW-DF2 made the structures and vibrations, from starts that learned potentials proposed, and r²SCAN+rVV10, optB88-vdW and RPBE are single points on those structures. optB88-vdW is close kin to rev-vdW-DF2, so their agreement shows little, and RPBE has no dispersion, so it binds large fragments too weakly. A star marks what is adsorbed. Each fragment is alone in its cell on a clean face, where a film that grows is crowded and rough. Energies are electronic, with no zero-point energy unless they say so. The slab is Mo100, with its lowest 50 atoms held, in a cell of 1.75 nm² by 25 Å, with a dipole correction. Its k-mesh is 2×2 shifted for structures and 3×3 for energies, which are extrapolated from a Gaussian smearing of 0.2 eV. Each energy had a search for lower electronic states. rev-vdW-DF2's also tested for a magnet, and the other methods have spin only where it found one. Wavenumbers are with the slab held still, so by the reduced mass the stretch of a bond to one of its atoms is too low, by up to about half where that atom is much the lighter. Reactants and products are each at their lowest found, and apart, from runs that aren't among those timed here. Atoms count as bonded within 1.22 times the sum of their covalent radii plus 0.1 Å, and hollows of different stacking aren't told apart.", "search": "The learned potential PET-MAD began 32 scans, and refined the lowest, which it also tried at 24 other places. Another learned potential climbed from 32 copies of the lowest tops. DFT tried 2 of the lowest paths, and a lower one may exist. Moves between sites and conformers are taken to be faster than the step. One calculator jumped between all these structures, which is the likely cause of any warning on its trajectory's energy.", "known_errors": ["Against 15 barriers of small molecules on Ru, Rh, Ir and NiAl, derived from measurements (three are those of functionals that match molecular beams, one of them RPBE), the mean absolute error was 0.41 eV (46% of the mean size) in rev-vdW-DF2, 0.50 (55%) in r²SCAN+rVV10, 0.35 (39%) in optB88-vdW and 0.16 (18%) in RPBE. On average rev-vdW-DF2 put the 7 from the gas 0.56 eV (77%) too low, the 5 splittings on the surface 0.29 eV (31%) too low and the 3 recombinations 0.28 eV (22%) too high. In rev-vdW-DF2, 29 differences between them of over 0.2 eV (0.87 on average) were 58% off, and 86% had the right sign. So rev-vdW-DF2 missed our pass mark (0.2 eV and 25%, with differences under 50% off and 85% right in sign). RPBE met it. Trends between faces are barely tested. No measured case had a halogen, a precursor or a large ligand, or was on Mo or a silicide.", "In all 26 whole reactions that were checked against tabulated enthalpies (of metal halides, carbonyls and RuO₄), all four methods put the way from the gaseous precursor to the film too far uphill, by a mean 1.6 to 1.9 eV a molecule (47% to 57% of the mean size). Their spread doesn't show this error, and how it's shared among the steps is unknown.", "A random 162 steps were searched again on PET-MAD alone, about three times as hard and from another seed. In rev-vdW-DF2 its top was over 0.1 eV lower (about 14% of a typical barrier) in 24, and that much higher in 11. Only 10 of the lower ones were converged saddles that lead to the products, and those were at most 0.5 eV lower.", "As a test of the program alone, VASP made r²SCAN+rVV10 single points on the same structures for 1099 steps of smaller fragments without spin. Its barriers differed from our DFT code's by a mean 0.004 eV (0.6% of their mean size), and by at most 0.03."], "outcome": "The top is a saddle that was converged on DFT's forces, with a negative curvature along its mode. DFT relaxations from its two sides gave the structures before and after it. Those could stop at 0.05 eV/Å, so either may be a shelf and no true minimum.", "top_above_the_reactants_eV": {"rev-vdW-DF2": 0.23, "r²SCAN+rVV10": 0.25, "optB88-vdW": 0.18, "RPBE": 0.1, "range": "0.15 eV, 79% of their mean size (0.07 eV without RPBE)"}, "reaction_energy_eV": {"rev-vdW-DF2": -0.28, "r²SCAN+rVV10": -0.33, "optB88-vdW": -0.36, "RPBE": -0.69, "range": "0.41 eV, 99% of their mean size (0.08 eV without RPBE)", "signs": "agree"}, "rates": {"about": "By transition-state theory, at kT/h over the highest in free energy of the top and the two sides, with no tunnelling, diffusion or count of equivalent paths. Where two fragments meet, a constant is per site, and is to be multiplied by both coverages. The adsorbate's atoms vibrate harmonically on a rigid slab, with imaginary modes and those under 50 cm⁻¹ raised to that, which understates the entropy of what is loosely bound.", "°C": [200, 300, 400], "forward": {"rev-vdW-DF2_zero_point_change_to_the_top_eV": 0.01, "rev-vdW-DF2_prefactor_over_the_top_at_300_°C_per_s": "9.6e+12", "log10_rate_constant_per_s": {"rev-vdW-DF2": [10.4, 10.9, 11.2], "r²SCAN+rVV10": [10.2, 10.7, 11.1], "optB88-vdW": [11.0, 11.4, 11.6], "RPBE": [11.8, 12.0, 12.2], "range": [1.6, 1.3, 1.1], "range_without_RPBE": [0.8, 0.7, 0.5]}}, "backward": {"rev-vdW-DF2_zero_point_change_to_the_top_eV": -0.02, "rev-vdW-DF2_prefactor_over_the_top_at_300_°C_per_s": "1.6e+12", "log10_rate_constant_per_s": {"rev-vdW-DF2": [7.0, 7.9, 8.5], "r²SCAN+rVV10": [6.2, 7.3, 8.0], "optB88-vdW": [6.6, 7.6, 8.3], "RPBE": [4.0, 5.4, 6.4], "range": [3.0, 2.5, 2.1], "range_without_RPBE": [0.8, 0.6, 0.5]}}}, "in_rev-vdW-DF2": {"apart": {"MoH2(cyclo[C(CHCH3)CHCHCHCH])(EtCp)*": "Mo to 4 Mo; C to 2 Mo (×2); C to 1 Mo (×3); C to 3 Mo; H to 1 Mo (×2)", "MoH2(EtCp)*": "Mo to 4 Mo; H to 2 Mo (×2)", "cyclo[C(CHCH3)CHCHCHCH]*": "C to 2 Mo (×4); C to 1 Mo (×2)"}, "along_the_path": {"before": {"eV_against_the_top_on_the_structures_mesh": -0.22, "parting_Mo1–C27_Å": 2.43, "bonded": "Mo to 4 Mo; C to 2 Mo (×2); C to 1 Mo (×3); C to 3 Mo; H to 1 Mo (×2)"}, "top": {"eV_against_the_top_on_the_structures_mesh": 0.0, "parting_Mo1–C27_Å": 2.99, "bonded": "Mo to 4 Mo; C to 2 Mo (×2); C to 1 Mo (×3); C to 3 Mo; H to 1 Mo (×2)"}, "after": {"eV_against_the_top_on_the_structures_mesh": -0.07, "parting_Mo1–C27_Å": 3.38, "bonded": "Mo to 4 Mo; C to 2 Mo (×2); C to 1 Mo (×3); C to 3 Mo; H to 2 Mo; H to 1 Mo"}}, "at_the_top": {"bonds_to_the_slab_Å": {"Mo1–Mo(s)": [2.63, 2.67, 2.72, 3.16], "C22–Mo(s)": [2.44, 2.44], "C24–Mo(s)": [2.14], "C25–Mo(s)": [2.48], "C27–Mo(s)": [2.22], "C29–Mo(s)": [2.3, 2.5], "C31–Mo(s)": [2.42, 2.53, 2.62], "H33–Mo(s)": [1.91], "H34–Mo(s)": [1.9]}, "own_bonds_Å": {"C2–C6": 1.52, "Mo1–C9": 2.37, "C6–C9": 1.5, "Mo1–C10": 2.31, "C9–C10": 1.44, "Mo1–C12": 2.33, "C10–C12": 1.43, "Mo1–C14": 2.35, "C12–C14": 1.43, "Mo1–C16": 2.37, "C9–C16": 1.43, "C14–C16": 1.42, "C18–C22": 1.52, "C22–C24": 1.46, "C24–C25": 1.44, "C25–C27": 1.47, "C27–C29": 1.49, "C24–C31": 1.48, "C29–C31": 1.52, "Mo1–H33": 1.84, "Mo1–H34": 1.82}, "bader_charge_e": -1.71, "bader_charges_e": {"Mo1": 0.77, "C2": 0.03, "C6": 0.06, "C9": -0.1, "C10": -0.18, "C12": -0.13, "C14": -0.12, "C16": -0.14, "C18": -0.01, "C22": -0.28, "C24": -0.15, "C25": -0.2, "C27": -0.22, "C29": -0.3, "C31": -0.32}, "work_function_eV": {"clean": 4.84, "with_it": 3.85}, "d_band_centre_of_the_bonded_atoms_when_clean_eV": -0.2, "largest_move_of_a_slab_atom_Å": 0.21, "wavenumbers_cm-1": "68i 41 52 63 84 96 107 113 138 154 167 206 222 240 249 262 267 285 291 329 343 358 412 417 435 442 501 514 571 579 598 619 621 703 723 748 765 775 785 808 819 829 841 861 862 882 888 891 947 956 967 1000 1005 1013 1022 1026 1043 1046 1052 1090 1149 1161 1170 1173 1208 1216 1217 1231 1245 1290 1290 1335 1336 1340 1356 1363 1373 1379 1381 1388 1394 1439 1445 1453 1472 2596 2763 2790 2856 2913 2913 2935 2996 2997 3003 3006 3013 3015 3020 3127 3133 3147", "structure_Å": "Mo1 0.00 0.00 2.11; C2 2.58 2.56 4.01; H3 1.81 2.97 3.33; H4 3.47 3.19 3.92; H5 2.21 2.63 5.04; C6 2.91 1.11 3.64; H7 3.36 1.08 2.62; H8 3.71 0.73 4.30; C9 1.76 0.15 3.69; C10 1.75 -1.16 3.09; H11 2.59 -1.62 2.57; C12 0.54 -1.81 3.47; H13 0.24 -2.82 3.19; C14 -0.22 -0.90 4.27; H15 -1.20 -1.09 4.69; C16 0.53 0.30 4.40; H17 0.22 1.19 4.94; C18 -1.97 6.37 2.72; H19 -2.22 7.43 2.85; H20 -0.98 6.32 2.18; H21 -1.71 5.94 3.70; C22 -3.10 5.60 2.05; H23 -4.10 6.05 2.25; C24 -3.11 4.16 2.23; C25 -1.91 3.36 2.23; H26 -0.94 3.74 2.56; C27 -2.27 1.94 2.36; H28 -1.88 1.36 3.21; C29 -3.72 1.84 2.05; H30 -4.29 1.10 2.62; C31 -4.24 3.26 1.91; H32 -5.24 3.52 2.33; H33 -1.67 -0.74 1.87; H34 0.43 1.76 1.89; Mo(s) -1.20 -1.13 0.06; Mo(s) -2.08 1.44 0.21; Mo(s) 1.56 -1.06 0.16; Mo(s) 0.73 1.52 0.03; Mo(s) -2.91 4.15 0.10; Mo(s) -3.94 6.65 0.02; Mo(s) -4.77 1.52 0.03; Mo(s) -5.73 4.06 0.02"}}, "notes": ["Whatever has over nine atoms other than H is in a wider cell than the rest. Each energy is taken against its own cell's clean slab."], "doubts": ["Some of these results are doubtful; see the notes after them."], "notes_on_the_results": {"doubts": ["MoH2(cyclo[C(CHCH3)CHCHCHCH])(EtCp)* has a ring that lies on the slab, and holds its Mo by only one carbon, so it's well on the way to splitting."]}, "run_times": ["a search for a fragment's poses with the learned potential PET-MAD (134 atoms): 2,182 s on 16 vCPUs (AMD EPYC).", "a search for a step's saddles with the learned potential PET-MAD (134 atoms): 1,611 s on 16 vCPUs (Intel Xeon).", "rev-vdW-DF2 search for a saddle and its ends in our DFT code, with the learned potential PET-MAD choosing the steps, 2 runs (134 atoms): 1,339 to 1,376 s each on 16 vCPUs (AMD EPYC).", "rev-vdW-DF2 relaxation of a slab in our DFT code (100 atoms): 112 s on 16 vCPUs (AMD EPYC).", "rev-vdW-DF2 single point on a slab in our DFT code, with a search for lower electronic states, 3 runs (100 to 134 atoms): 64 to 610 s each on 16 vCPUs (AMD EPYC).", "r²SCAN+rVV10 single point on a slab in our DFT code, with a search for lower electronic states, 2 runs (100 to 134 atoms): 253 to 370 s each on 16 vCPUs (AMD EPYC).", "optB88-vdW single point on a slab in our DFT code, with a search for lower electronic states, 2 runs (100 to 134 atoms): 78 to 105 s each on 16 vCPUs (AMD EPYC).", "RPBE single point on a slab in our DFT code, with a search for lower electronic states, 2 runs (100 to 134 atoms): 63 to 101 s each on 16 vCPUs (AMD EPYC).", "searches for saddles and their ends with a learned potential, and not DFT (134 atoms): 23 s on one shared H100.", "rev-vdW-DF2 force constants of an adsorbate by finite differences in our DFT code, 6 runs (134 atoms): 1,138 to 1,943 s each on 16 vCPUs (AMD EPYC, Intel Xeon)."]}